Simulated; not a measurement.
{"formula": "Na2PrDyO4", "space_group": "I-4m2", "property": "effective masses", "method": {"name": "r²SCAN without spin–orbit coupling or phonons, as the bare bands' conductivity masses, averaged over each edge's carriers at 300 K", "program": "Our DFT code and BoltzTraP2 26.3.1", "known_error": "We have no test with 4f electrons in the core, and in our tests against HSE06 with spin–orbit coupling, r²SCAN's mean masses were 8% off for the electrons of 12 semiconductors and 13% off for the holes of nine, which were mostly too light."}, "notes": ["A carrier's mass is the harmonic mean over directions.", "The distance to the next band is the least at one k-point, among the states within 0.1 eV of the edge.", "Real 4f levels, which are left out, can lie within the gap, and then take the place of a band edge.", "Coordinates of k are in the reciprocal axes of the conventional cell.", "The remaining notes are on the crystal's structure and ground state.", "Pr and Dy are calculated as trivalent, with their 4f electrons held in the core, so those moments and levels are left out. Their PAW files are pslibrary's, regenerated with an added f projector that was set by agreement with VASP.", "Pr's filled 4f level can really lie above the anions' bands, and narrow the gap greatly.", "The gap in r²SCAN is usually too narrow, unless a real 4f level lies inside it."], "values": {"electron_mass_mₑ": 0.41, "electron_masses_by_direction_mₑ": {"in the ab plane": 0.46, "along c": 0.34}, "electron_density_of_states_mass_mₑ": 0.41, "effective_density_of_conduction_states_at_300_K_per_cm3": 6.6e+18, "conduction_bottom_at": "Γ", "distance_to_the_next_conduction_band_eV": 0.26, "hole_mass_mₑ": 1.0, "hole_masses_by_direction_mₑ": {"in the ab plane": 0.7, "along c": 17}, "hole_density_of_states_mass_mₑ": 5.1, "effective_density_of_valence_states_at_300_K_per_cm3": 2.9e+20, "valence_top_at": "zone-boundary point k = (0, 0, 1)", "distance_to_the_next_valence_band_eV": 0.0}, "structure": {"cell": {"a": 4.682, "c": 10.729}, "sites": [["Na", "2a", 0, 0, 0], ["Na", "2c", 0, 0.5, 0.25], ["Pr", "2b", 0, 0, 0.5], ["Dy", "2d", 0, 0.5, 0.75], ["O", "4e", 0, 0, 0.2708], ["O", "4f", 0, 0.5, 0.539]], "relaxed_in": "r²SCAN", "starting_structure": "a calculated one from the Open Quantum Materials Database"}, "ground_state": {"method": "r²SCAN", "program": "our DFT code", "energy_above_hull_meV_per_atom": 12, "magnetic_order_without_4f_moments": "none"}, "notes_on_the_results": {"notes": ["Two bands meet at the valence top, to within 5 meV."]}, "run_times": {"this_property": ["Our DFT code, r²SCAN single point with band energies, 3 runs (8 atoms, 75 k-points): from 6 s (bands at 1 k-point) to 17 s (bands at 250 k-points) on 4 vCPUs (Intel Xeon), summing to 39 s.", "Our DFT code, r²SCAN single point with band energies, 4 runs (8 atoms, 75 k-points): from 4 s (bands at 255 k-points) to 7 s (bands at 320 k-points) on 16 vCPUs (AMD EPYC), summing to 20 s.", "BoltzTraP2, band interpolation and Boltzmann transport (8 atoms, 7 bands, 786 irreducible k-points): 38 s on 4 vCPUs (AMD EPYC).", "Together these used 10 vCPU-minutes."]}}